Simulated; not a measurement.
{"formula": "Ca2PN3", "space_group": "Cmce", "property": "electric field gradients and quadrupole couplings", "method": {"name": "r²SCAN", "program": "dft", "known_error": "In our tests on 74 crystals, 83 quadrupole couplings of various elements lay typically 10% from the measured ones, and within 25% four times in five, though small ones can be far off."}, "notes": ["The gradients are for atoms at rest. Vzz is the tensor's principal value of largest size. A coupling is the size of eQVzz/h, for the isotope's tabulated quadrupole moment Q (Stone, IAEA, INDC(NDS)-0833, 2021). A site's number counts its element's sites in the structure's order.", "The remaining notes are on the crystal's structure and ground state.", "The gap in r²SCAN is typically 20 to 30% too narrow, by our tests."], "values": {"sites": {"Ca1": {"Vzz_1e21_V_per_m2": -3.08, "asymmetry": 0.68, "isotope": "43Ca", "quadrupole_coupling_size_MHz": 3.04, "highest_NQR_line_MHz": 0.62}, "Ca2": {"Vzz_1e21_V_per_m2": -2.26, "asymmetry": 0.37, "isotope": "43Ca", "quadrupole_coupling_size_MHz": 2.23, "highest_NQR_line_MHz": 0.471}, "P": {"Vzz_1e21_V_per_m2": -5.08, "asymmetry": 0.59}, "N1": {"Vzz_1e21_V_per_m2": 4.91, "asymmetry": 0.3, "Vzz_axis": "at 16° to its shortest bond (to P)", "isotope": "14N", "quadrupole_coupling_size_MHz": 2.43, "highest_NQR_line_MHz": 2.0}, "N2": {"Vzz_1e21_V_per_m2": 3.05, "asymmetry": 0.27, "Vzz_axis": "towards a neighbouring P", "isotope": "14N", "quadrupole_coupling_size_MHz": 1.51, "highest_NQR_line_MHz": 1.23}, "N3": {"Vzz_1e21_V_per_m2": 3.15, "asymmetry": 0.26, "Vzz_axis": "towards a neighbouring P", "isotope": "14N", "quadrupole_coupling_size_MHz": 1.56, "highest_NQR_line_MHz": 1.27}}}, "structure": {"cell": {"a": 5.188, "b": 10.301, "c": 11.25}, "sites": [["Ca", "8f", 0, 0.0524, 0.1424], ["Ca", "8f", 0, 0.1377, 0.5741], ["P", "8f", 0, 0.2445, 0.3349], ["N", "8e", 0.25, 0.2887, 0.25], ["N", "8f", 0, 0.0888, 0.3597], ["N", "8f", 0, 0.1603, 0.9496]], "relaxed_in": "r²SCAN", "starting_structure": "a calculated one from the Materials Project"}, "ground_state": {"method": "r²SCAN", "program": "dft", "energy_above_hull_meV_per_atom": 0, "magnetic_order": "none"}, "notes_on_the_results": {"notes": ["By Löwdin's projections, N1's p orbital along the axis of Vzz holds 1.32 electrons, and the two across it 1.60 each on average; N2's p orbital along the axis of Vzz holds 1.36 electrons, and the two across it 1.55 each on average; N3's p orbital along the axis of Vzz holds 1.36 electrons, and the two across it 1.55 each on average. These counts move charge from anions to cations, so they compare only between sites with like neighbours, and to about 0.03 electron. They can explain a change of tens of percent in a gradient, but no smaller one."]}, "run_times": {"this_property": ["r²SCAN single point with electric field gradients (24 atoms, 144 k-points): 5 s on 16 vCPUs (AMD EPYC).", "r²SCAN single point (24 atoms, 144 k-points): 9 s on 16 vCPUs (AMD EPYC).", "Together these used 3.7 vCPU-minutes."]}}